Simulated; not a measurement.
{"formula": "MnPt6Al", "space_group": "P4/mmm", "property": "relaxed structure and formation energy", "method": {"name": "r²SCAN", "program": "our DFT code", "known_error": "On magnetic metals in our tests, it missed measured formation enthalpies by 0.08 eV per atom and volumes by 2% on average. Its competing phases and elements may have used any of our builds. Put on one zero, their energies agreed within 0.13 meV per atom in nine of ten, but about one magnetic run in fifty ended in another state."}, "notes": ["A learned potential took the relaxation's first steps, and DFT finished it. No distortion of lower symmetry was looked for, except any that an order of spins or orbitals brings, so the crystal may be unstable against one.", "The values with spin–orbit coupling rest on a further run, with no atom moved and the spins started along c. All the others leave it out. In our tests on six compounds, our DFT code and VASP differed by 0.01 eV per atom on average in the coupling's effect on the formation energy.", "The hull is built from a list of measured and predicted phases of these elements, in the same method. Most of those were relaxed by a learned potential and then loosely by DFT, which in a few left the potential's cell as it was.", "In our tests the cohesive energies of 22 transition metals missed by 0.4 eV per atom on average, and a compound carries its elements' errors in proportion.", "The states at the Fermi level are averaged over about 0.1 eV.", "A label such as Pt1 counts that element's sites, in the structure's order.", "The formation energy is relative to antiferromagnetic δ-Mn (lower in r²SCAN than its usual form), fcc Pt and fcc Al.", "Our list of phases has no other structure of this formula, so none was compared.", "r²SCAN can give a metal moments that are too large, or that the real one lacks, and can choose the wrong order."], "structure": {"cell": {"a": 3.907, "c": 7.778}, "sites": [["Mn", "1a", 0, 0, 0], ["Pt", "1c", 0.5, 0.5, 0], ["Pt", "1d", 0.5, 0.5, 0.5], ["Pt", "4i", 0, 0.5, 0.253], ["Al", "1b", 0, 0, 0.5]], "relaxed_in": "r²SCAN", "before_relaxation": {"source": "a calculated one from the Alexandria database", "space_group": "P4/mmm", "cell": {"a": 3.93, "c": 7.832}, "sites": [["Mn", "1a", 0, 0, 0], ["Pt", "1c", 0.5, 0.5, 0], ["Pt", "1d", 0.5, 0.5, 0.5], ["Pt", "4i", 0, 0.5, 0.2516], ["Al", "1b", 0, 0, 0.5]]}}, "values": {"formation_energy_eV_per_atom": -0.612, "energy_above_hull_meV_per_atom": 14, "cohesive_energy_eV_per_atom": 5.72, "band_gap_eV": 0.0, "states_at_fermi_level_per_eV_per_atom": 0.78, "unenhanced_sommerfeld_coefficient_mJ_per_K2_per_mol_of_atoms": 1.84, "density_g_per_cm3": 17.52, "volume_Å3_per_atom": 14.84, "magnetic_order": "ferromagnetic", "kind_of_order_is_decided_in_this_method": true, "net_moment_μB_per_formula_unit": 4.67, "formation_energy_with_spin_orbit_eV_per_atom": -0.586, "band_gap_with_spin_orbit_eV": 0.0, "states_at_fermi_level_with_spin_orbit_per_eV_per_atom": 0.79, "dimensions_of_bonding": 3, "is_polar": false, "nearest_neighbours_Å": {"Pt–Al": 2.74, "Pt–Pt": 2.74, "Mn–Pt": 2.76}, "neighbours": {"Mn": "12 Pt (4 at 2.76 and 8 at 2.77 Å) [cuboctahedron]", "Pt1": "4 Mn at 2.76 Å and 8 Pt at 2.77 Å [cuboctahedron]", "Pt2": "8 Pt at 2.74 Å and 4 Al at 2.76 Å [cuboctahedron]", "Pt3": "8 Pt (2 at 2.74, 4 at 2.76 and 2 at 2.77 Å), 2 Al at 2.74 Å and 2 Mn at 2.77 Å [cuboctahedron]", "Al": "12 Pt (8 at 2.74 and 4 at 2.76 Å) [cuboctahedron]"}, "shortest_distances_of_other_pairs_Å": {"Mn–Al": 3.89, "Mn–Mn": 3.91, "Al–Al": 3.91}, "lowest_mixture_of_other_formulas": [{"formula": "Pt3Al", "space_group": "P4/mbm", "share_of_atoms": 0.5, "formation_energy_eV_per_atom": -0.736, "structure_is_from": "the Materials Project"}, {"formula": "MnPt3", "space_group": "Pm-3m", "share_of_atoms": 0.5, "formation_energy_eV_per_atom": -0.515, "structure_is_from": "the Materials Project"}], "energy_above_that_mixture_meV_per_atom": 14}, "notes_on_the_results": {"notes": ["The relaxed crystal is itself among the listed phases, one from Alexandria."]}, "run_times": {"relaxation_and_ground_state": ["The learned potential PET-OMat, first guess at the structure, which DFT may not use (8 atoms): 9 s on 4 vCPUs (AMD EPYC).", "Our DFT code, r²SCAN single point, 10 runs (spin-polarised): from 7 s (8 atoms, 64 k-points) to 31 s (8 atoms, 810 k-points) on 4 vCPUs (AMD EPYC), summing to 3.0 min.", "Our DFT code, r²SCAN single point, 5 runs (spin-polarised): from 12 s (16 atoms, 192 k-points, light settings) to 66 s (32 atoms, 196 k-points) on 16 vCPUs (AMD EPYC), summing to 2.3 min.", "Our DFT code, r²SCAN relaxation, 3 runs (spin-polarised, 4 steps): from 10 s (8 atoms, 300 k-points) to 27 s (16 atoms, 392 k-points) on 16 vCPUs (AMD EPYC), summing to 50 s.", "Our DFT code, r²SCAN single point with band energies (8 atoms, 784 k-points, bands at 175 k-points, spin-polarised): 15 s on 16 vCPUs (AMD EPYC).", "Our DFT code, r²SCAN single point with density of states (8 atoms, 144 k-points, 1,152-point k-mesh for the density of states, spin-polarised): 22 s on 4 vCPUs (AMD EPYC).", "Our DFT code, r²SCAN+SOC single point with density of states (8 atoms, 144 k-points, 1,152-point k-mesh for the density of states): 22 s on 16 vCPUs (AMD EPYC).", "Together these used 74 vCPU-minutes."]}}